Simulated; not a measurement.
{"formula": "AgInSe2", "space_group": "R-3m", "property": "surface energy and work function", "of": {"face": "(0 0 0 1)", "termination": "half a plane of In, with Se at 1.59 Å beneath it as cut"}, "method": {"name": "r²SCAN on a slab", "program": "dft", "known_error": "In our r²SCAN tests, work functions were 0.2 eV too low on average and up to 0.7 (37 faces of 16 crystals), and five elements' mean surface energies within 21% of measurement; compounds' are untested."}, "notes": ["The surface stress is rough: in our test on one face of a metal, it went from 0.8 to 1.9 N/m with the mesh and the thickness.", "The cut leaves half of one plane on each side, and a face that ends in a whole plane can have very different values.", "The cut breaks 22.0 In–Se (2.78 Å) bonds per nm², for the two new faces together.", "The slab is bare and stoichiometric. A learned potential (PET-OMat) chose its cut and starting positions, from which r²SCAN relaxed it. A reconstruction may have been missed, and no other thickness was tried.", "The remaining notes are on the crystal's structure and ground state.", "A real form can lie above another if it is made at high pressure or temperature. DFT can also misrank two forms, as r²SCAN puts rutile above anatase, and hcp Co above bcc.", "r²SCAN puts Cu's and Ag's filled d levels too high, so such a compound's gap is typically 0.6 to 1.1 eV too narrow, and can close."], "caution": "Some of these results are doubtful; see the notes after them.", "values": {"surface_energy_J_per_m2": 0.53, "work_function_eV": 5.29, "tensile_surface_stress_averaged_over_directions_N_per_m": -3.0, "outer_atoms_move_out_from_slab_middle_A": {"In": -1.95}}, "structure": {"cell": {"a": 3.964, "c": 19.891}, "sites": [["Ag", "3a", 0, 0, 0], ["In", "3b", 0, 0, 0.5], ["Se", "6c", 0, 0, 0.2464]], "relaxed_in": "r²SCAN", "starting_structure": "a calculated one from the Materials Project", "slab": {"atoms": 16, "thickness_A": 13.3, "surface_cell": {"a": 3.96, "b": 6.87, "gamma": 90.0}}}, "ground_state": {"method": "r²SCAN", "program": "dft", "energy_above_hull_meV_per_atom": 66, "magnetic_order": "none"}, "notes_on_the_results": {"notes": ["Relaxing forms new Ag–Ag bonds of 2.78 Å.", "It moves In atoms by up to 2.0 Å, so the values are of a face that has rearranged, and may no longer end as it was cut.", "Another cut of this face gives 0.52 J/m².", "The remaining notes are on the crystal's structure and ground state.", "The crystal lies 66 meV per atom above another structure of this formula, a measured one (COD 1509409) in space group I-42d."]}, "run_times": {"this_property": ["The learned potential PET-OMat, first guess at the structure, which DFT may not use (4 atoms): 7 s on 4 vCPUs (AMD EPYC).", "The learned potential PET-OMat, screening and relaxations of candidate slabs, 3 runs (at most 112 atoms): from 32 s (1 face) to 4.0 min (13 faces) on 16 vCPUs (AMD EPYC), summing to 5.7 min.", "r²SCAN relaxation in a fixed cell, 4 runs (cell with vacuum): from 22 s (16 atoms, 60 k-points, 5 steps) to 5.7 min (40 atoms, 30 k-points, 8 steps) on 16 vCPUs, summing to 7.4 min.", "r²SCAN single point, 6 runs: from 17 s (8 atoms, 1,120 k-points) to 3.5 min (40 atoms, 56 k-points, cell with vacuum) on 16 vCPUs, summing to 6.5 min.", "r²SCAN single point (4 atoms, 2,254 k-points): 42 s on 4 vCPUs (AMD EPYC 9R45).", "r²SCAN single point with band energies, 3 runs (cell with vacuum): from 30 s (16 atoms, 112 k-points, bands at 26 k-points) to 99 s (40 atoms, 56 k-points, bands at 20 k-points) on 16 vCPUs (AMD EPYC), summing to 3.4 min.", "Together these used 6.2 vCPU-hours.", "These runs were for 4 cuts of its faces together."]}}